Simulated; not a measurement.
{"formula": "ScHfSnC", "space_group": "P-3m1", "property": "optical response and colour of a metal", "method": {"name": "r²SCAN", "program": "dft", "known_error": "In our tests on 21 metals, its reflectance near 633 nm missed the measured one by 4 percentage points in the median, but by 19 to 28 in copper, TiN and AuAl₂, and in an earlier test by 38 in VN."}, "notes": ["The spectrum is that of independent particles, without local fields or spin–orbit coupling. The free electrons' damping isn't calculated, but taken as 0.1 eV. The transitions between bands are smeared by 0.1 eV, and their lifetimes, which would smooth peaks and dips, are left out.", "A reflectance is a flat surface's at normal incidence, and the colour is that of its mirror reflection in daylight. They and ε are means over polarisations. The film is free-standing and has that mean ε, and the sunlight is AM1.5G. The sphere is far smaller than the wavelength, and a value for a range is a mean over photon energy.", "The lowest plasmon is taken as the first energy at which ε₁ rises through zero with an ε₂ under 2, or under 5 if that zero is sharp. The strongest peak of energy loss can lie far higher. Over 8 eV ε₁ often grazes zero, so the plasmon can be many eV wide, and another zero could have counted. Its energy hasn't been tested against measurement."], "structure": {"cell": {"a": 3.358, "c": 14.546}, "sites": [["Sc", "2d", "1/3", "2/3", 0.0827], ["Hf", "2d", "1/3", "2/3", 0.4163], ["Sn", "2d", "1/3", "2/3", 0.7472], ["C", "1a", 0, 0, 0], ["C", "1b", 0, 0, 0.5]], "relaxed_in": "r²SCAN", "starting_structure": "a calculated one from the Open Quantum Materials Database"}, "values": {"unscreened_plasma_energy_of_free_electrons_eV": 4.19, "least_unscreened_plasma_energy_over_polarisations_eV": 1.95, "polarisation_of_plasmon_and_onset": "across c", "lowest_plasmon_eV": 15.81, "interband_onset_eV": null, "reflectance_percent": {"450 nm": 47, "550 nm": 51, "633 nm": 52, "650 nm": 53}, "permittivity_at_633_nm": {"ε1": 2.1, "ε2": 18}, "interband_ε2": {"0.5 eV": 28, "0.75 eV": 23, "1 eV": 21, "1.25 eV": 20, "1.5 eV": 19, "2 eV": 17, "3 eV": 11, "5 eV": 10}, "colour_CIELAB": {"L*": 77, "a*": -2, "b*": 3, "C*": 4}, "sunlight_absorbed_by_an_opaque_piece_percent": 47, "daylight_through_a_10_nm_film_percent": 26, "width_of_hyperbolic_range_eV": 0.0, "absorption_of_a_small_sphere_in_water_um2_per_um3": {"400 to 700 nm": 16, "700 to 1350 nm": 5.2}, "mean_interband_ε2_from_800_to_2500_nm": 21}, "ground_state": {"method": "r²SCAN", "program": "dft", "energy_above_hull_meV_per_atom": 75, "magnetic_order": "none"}, "notes_on_the_results": {"notes": ["The free electrons' plasma energy is 4.19 eV (4.9 across c and 2.0 along c). The plasmon is given for light polarised across c, where the crystal conducts best. That polarisation's ε₁ first rises through zero at 1.38 eV, but with an ε₂ of 24 that is too damped to count as a plasmon. The lowest zero that is sharp, or has little loss, is the plasmon at 15.81 eV.", "For light polarised across c, the ε₂ of the transitions between bands is already over 1 at 0.3 eV, the lowest energy that is looked at, so no onset is given. A clear window, in which it stays under 1 just above the plasmon, is looked for only where the plasmon lies under 5 eV.", "At 633 nm, by axis, ε is −3.5 + 19i across c and 13 + 14i along c. Depending on the polarisation, it reflects 57% across c and 44% along c, a contrast of 13 points.", "The absorption of a small sphere of it in water has no strong, clear peak between 0.5 and 5 eV, but rises to 54 μm² per μm³ by 5 eV. The sphere's plasmon needs ε₁ near −3.5 and a small ε₂.", "From 1.65 eV to 3.51 eV, ε₁ is negative for one polarisation and positive for another, and that is the widest of several such stretches. But to count as hyperbolic it has to be larger in size than ε₂ in both, and no such range is 0.05 eV wide. Within that stretch it comes nearest at 2.56 eV, where ε is −4.7 + 14i across c and 8.2 + 17i along c."]}, "run_times": {"this_property": ["r²SCAN single point with independent-particle optics (8 atoms, 441 k-points, 120 bands, k·p interpolation between the k-points): 76 s on 4 vCPUs (Intel Xeon)."]}}